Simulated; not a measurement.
{"formula": "Zn2SnSe4", "space_group": "P-42m", "property": "spin–orbit splittings at the band edges", "method": {"name": "r²SCAN with spin–orbit coupling", "program": "dft", "known_error": "In our tests on 11 semiconductors with no atom heavier than tellurium, r²SCAN's split-off energies were typically 5% under the measured ones (in Carrier and Wei, arXiv:cond-mat/0403409), while its gaps are usually too narrow, and its spin splittings have had only one test against measurement (Sakano et al., arXiv:1205.3005)."}, "notes": ["The bands, and so the gap, were made self-consistent with spin–orbit coupling, with no atom moved."], "caution": "The crystal's structure or ground state is in some doubt; see the notes after the results.", "structure": {"cell": {"a": 5.621, "c": 5.546}, "sites": [["Zn", "2e", 0.5, 0, 0], ["Sn", "1b", 0.5, 0.5, 0.5], ["Se", "4n", 0.2271, 0.2271, 0.2582]], "relaxed_in": "r²SCAN+rVV10", "starting_structure": "a calculated one from the Alexandria database"}, "values": {"r²SCAN_gap_without_the_coupling_eV": 0.87, "r²SCAN_gap_with_the_coupling_eV": 0.8, "valence_top_at": "Γ", "conduction_bottom_at": "Γ", "valence_split_off_energy_eV": 0.36, "valence_spin_splitting_meV": 0, "valence_spin_splitting_coefficient_α_eV_Å": 0.15, "conduction_spin_splitting_meV": 0, "conduction_spin_splitting_coefficient_α_eV_Å": "under 0.05"}, "ground_state": {"method": "r²SCAN+rVV10", "program": "dft", "energy_above_hull_meV_per_atom": 30, "magnetic_order": "none"}, "notes_on_the_results": {"notes": ["Without the coupling, the valence edge at Γ has three levels within 195 meV. With it, the second pair of levels there lies 143 meV lower than the first, and the third 462 meV lower. That fits one threefold level which the crystal field has split, with a split-off energy of 362 meV, though the levels' orbitals weren't examined.", "Without the coupling, the conduction edge isn't a threefold level that lies clear of the other bands, so it gets no split-off energy.", "Spins at the valence edge: the band's two branches lie within 1 meV of each other. Near Γ they part by 2αk, with a linear coefficient α of 0.15 eV Å across [0 0 1] and next to nothing along it. The spins turn the opposite way to k as k goes round the point, in Dresselhaus's pattern. Their component along any one axis makes up at most 50% of their squared length, with each direction of k weighted by its splitting squared. Rashba's pattern makes up 0% of the spins' squared length, with the same weights.", "Spins at the conduction edge: the band's two branches lie within 1 meV of each other. Near Γ they have no splitting that is linear in k, or one with a coefficient under 0.05 eV Å. The fit gives about 0.013, which is too small to be resolved here.", "The remaining notes are on the crystal's structure and ground state.", "Another structure of this formula, one built by analogy in space group I-42m, lies 5 meV per atom below the crystal.", "At its size, the gap in r²SCAN+rVV10 is typically 20 to 40% too narrow, by our tests, and can be under half the real one."]}, "run_times": {"this_property": ["r²SCAN single point, 2 runs (7 atoms): 7 s (48 k-points) and 16 s (250 k-points) on 4 vCPUs (AMD EPYC).", "r²SCAN single point with band energies, 2 runs (7 atoms, 128 k-points): 13 s (bands at 3 k-points) and 19 s (bands at 88 k-points) on 4 vCPUs (AMD EPYC).", "r²SCAN+SOC single point with band energies (7 atoms, 5×5×5 k-mesh, with a search for the band edges over many further k-points): 26 s on 16 vCPUs (AMD EPYC).", "Together these used 11 vCPU-minutes."]}}